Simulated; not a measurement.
{"material": "amorphous Si₅₈Y₃₇Al₅ oxynitride with 44% N", "nominal_atomic_percent": {"Al": 2.03, "N": 26.17, "O": 33.3, "Si": 23.51, "Y": 15.0}, "how_its_cells_were_made": "The learned potential PET-MAD-S 1.6 cooled 6 melts of about 99 atoms (starting temperature 3800 to 4300 K) at 84 to 94 K/ps, with its pressure corrected to DFT's, to 45% of their starting temperature, and then to 300 K in a few ps. VASP, in r²SCAN+rVV10 without spin, then relaxed each glass's atoms and volume at 0 K. Springs kept the hot anions from pairing. So fast a quench leaves more disorder than a real glass has, and the composition may really crystallise or unmix.", "cell": "Number 5 of 6. One cell's values scatter about the glass's.", "atoms_in_the_cell": {"Al": 2, "N": 26, "O": 33, "Si": 24, "Y": 14}, "structure": {"method": "A learned potential's quench, last relaxed in r²SCAN+rVV10 by our DFT code.", "cubic_cell_side_angstrom": 10.764, "positions_angstrom": {"Al": [[8.46, 8.96, 9.37], [1.78, 1.15, 3.85]], "N": [[5.28, 10.52, 8.95], [7.18, 0.11, 5.05], [6.9, 1.49, 7.39], [5.57, 7.22, 6.32], [8.53, 10.11, 7.95], [4.57, 8.07, 3.84], [10.66, 7.39, 5.89], [10.76, 1.4, 4.36], [10.02, 8.09, 9.69], [2.88, 7.25, 6.04], [2.48, 1.7, 5.54], [5.22, 6.28, 2.17], [4.81, 1.17, 2.3], [1.21, 9.53, 7.04], [9.87, 1.83, 7.69], [5.15, 8.87, 0.8], [4.5, 9.73, 6.04], [6.42, 5.15, 4.74], [3.23, 0.19, 0.12], [2.13, 1.94, 2.12], [2.59, 10.34, 2.98], [6.97, 9.46, 2.72], [5.15, 2.04, 5.08], [9.76, 5.63, 8.07], [3.7, 3.75, 3.34], [9.33, 9.32, 4.38]], "O": [[10.08, 2.55, 1.66], [2.44, 4.41, 9.37], [1.73, 1.8, 8.3], [8.96, 3.38, 3.43], [2.83, 7.84, 1.78], [7.65, 2.92, 5.28], [0.65, 6.04, 10.26], [3.24, 8.89, 9.29], [8.26, 6.51, 5.88], [5.6, 2.29, 9.83], [7.66, 9.85, 0.01], [7.75, 7.53, 1.15], [7.33, 5.45, 10.12], [7.75, 3.25, 0.78], [1.65, 4.45, 1.24], [3.96, 3.54, 0.74], [8.18, 1.64, 9.67], [0.2, 3.27, 9.85], [7.14, 7.81, 8.79], [6.81, 5.28, 7.66], [7.78, 5.01, 2.53], [0.12, 0.52, 9.95], [0.62, 8.93, 1.34], [9.61, 6.92, 3.26], [10.34, 4.68, 5.61], [4.99, 6.15, 9.38], [4.29, 1.97, 7.63], [6.36, 3.09, 2.95], [9.67, 4.92, 0.75], [8.56, 0.79, 2.76], [1.09, 8.26, 3.8], [1.34, 7.05, 8.09], [3.64, 4.2, 6.35]], "Si": [[8.95, 3.88, 1.75], [10.31, 7.95, 4.28], [9.76, 1.88, 3.11], [6.88, 8.9, 1.12], [1.2, 4.52, 10.43], [1.79, 8.91, 2.49], [3.82, 2.59, 6.06], [5.64, 1.35, 8.5], [9.77, 5.97, 6.39], [4.89, 2.51, 3.39], [4.27, 8.13, 5.56], [6.76, 1.64, 5.66], [7.39, 3.95, 3.96], [0.26, 1.77, 9.0], [10.68, 6.74, 8.92], [6.54, 6.28, 8.98], [1.39, 7.9, 6.61], [2.8, 3.47, 1.92], [4.44, 7.75, 2.1], [6.72, 5.98, 6.18], [4.3, 9.75, 10.21], [3.22, 0.68, 1.75], [8.09, 10.25, 3.74], [8.41, 1.02, 8.2]], "Y": [[7.26, 7.01, 3.35], [1.17, 9.45, 10.02], [5.06, 10.3, 3.91], [7.01, 1.22, 0.78], [3.42, 5.92, 7.92], [4.21, 5.65, 4.31], [9.93, 7.09, 1.07], [3.35, 2.36, 9.81], [8.74, 3.95, 9.47], [5.88, 4.7, 0.88], [0.49, 2.85, 6.1], [10.09, 10.32, 6.25], [3.02, 10.68, 7.3], [6.43, 9.37, 7.15]]}}, "density": {"method": "The volume that VASP's r²SCAN+rVV10 gave after the learned potential's quench.", "known_error": "It was 4% from the measured density (root mean square) in 45 oxide glasses and dense films.", "g_per_cm3": 3.81}, "thermal_conductivity": {"method": "Calculated by the harmonic theory of Allen and Feldman, in r²SCAN+rVV10 without spin, by our plane-wave PAW DFT code. That relaxed the cell's atoms again at its volume, to 0.003 eV/Å, and found its force constants by perturbation theory, at 500 eV and Γ. They were interpolated to 4×4×4 wavevectors, with the long-ranged forces of the Born charges. A mode's diffusivity sums its couplings to the others by the heat flux, and we gave that sum's delta function a Gaussian's standard deviation of 1.5 meV, which is four spacings of the lower half of the modes. The modes have Bose–Einstein statistics, and the structure is frozen at every temperature. Anharmonicity, the long free paths of sound waves, any electrons' heat and a film's interfaces are left out.", "known_error": "It usually reads low, and it failed its check on films. For about 55 bulk oxide glasses at room temperature, it gave a median 0.8 of the measured value, and 0.65 to 1.1 for eight in ten. About a quarter of those were measured as diffusivities, which we multiplied by our own heat capacities. For 19 oxide and nitride films the median was 0.8 too, but that range was 0.5 to 1.6, and it predicted the changes between one laboratory's films no better than assuming none. In–Zn and In–Ga–Zn oxides read 0.45 to 0.75, and no oxide of Hf or Zr could be checked. Other temperatures are nearly unchecked, and the cold values can be much lower still, as Si₃N₄'s was at 100 K.", "at_300_k_w_per_m_k": 0.854, "along_x_y_and_z_at_300_k_w_per_m_k": [0.904, 0.785, 0.873], "by_temperature_w_per_m_k": {"100 K": 0.387, "150 K": 0.559, "200 K": 0.687, "250 K": 0.782, "300 K": 0.854, "400 K": 0.95, "500 K": 1.01, "600 K": 1.05}}, "dielectric_response": {"method": "Perturbation theory in r²SCAN+rVV10 by our DFT code, on a shifted 2×2×2 mesh, with the ions' part from the harmonic modes at Γ. One soft mode can dominate that part in a cell.", "known_error": "These weren't themselves checked against measurements. In 356 oxide cells both constants were a median 2% above those of a method in VASP, whose static constant erred by about 25% against measured oxides. That one was 1.6 to 1.8 times too high for five of nine films with much La or Zr, and only 0.4 to 0.6 of the four highest measured constants, those of Nb₂O₅, SrTa₂O₆, LaLuO₃ and a bismuth borate.", "electronic_dielectric_constant": 3.75, "static_dielectric_constant": 12.3, "mean_born_charges_e": {"Al": 2.71, "N": -2.48, "O": -2.07, "Si": 3.2, "Y": 3.63}}, "run_times": ["r²SCAN+rVV10 relaxation, perturbation theory with a field and Allen–Feldman sums in our DFT code (99 atoms): 512 s on 16 vCPUs (AMD EPYC)."]}